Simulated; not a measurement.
{"formula": "Mg3Nb2O8", "space_group": "Cmce", "property": "surface energy and band edges", "of": {"face": "(1 1 0)", "termination": "O, with half a plane of O at 0.55 Å and MgNbO at 1.28 Å beneath it as cut"}, "method": {"name": "r²SCAN on a slab, with HSE06 for the band edges that are marked so", "program": "dft", "known_error": "In our tests on ten faces, ionisation energies were on average 0.4 eV off in HSE06 and 0.8 in r²SCAN, and up to 1.1 and 1.7 too low (MgO), and seven faces' affinities 0.3 and 0.4 eV off on average, and up to 0.9 and 1.2; the surface energy is untested."}, "notes": ["The band edges are the crystal's own, and leave out the face's states in the gap.", "The cut isn't flat, but goes round some atoms.", "The cut breaks 17.5 Mg–O (2.04 to 2.17 Å) bonds per nm², for the two new faces together.", "The slab is bare and stoichiometric. A learned potential (PET-OMat) chose its cut and starting positions, from which r²SCAN relaxed it, with its middle held. A reconstruction may have been missed.", "The remaining notes are on the crystal's structure and ground state.", "In a wide-gap oxide of Ti, V, Nb, Ta, Mo or W, the gap in r²SCAN is typically 0 to 15% below the measured edge of absorption, by our tests."], "caution": "Some of these results are doubtful; see the notes after them.", "structure": {"cell": {"a": 6.124, "b": 11.861, "c": 8.574}, "sites": [["Mg", "4a", 0, 0, 0], ["Mg", "8e", 0.25, 0.1305, 0.25], ["Nb", "8f", 0, 0.1246, 0.6176], ["O", "8f", 0, 0.0012, 0.2423], ["O", "8f", 0, 0.2434, 0.2322], ["O", "16g", 0.2418, 0.1162, 0.4917]], "relaxed_in": "r²SCAN", "starting_structure": "a guess, made by putting other elements into another crystal's structure, and relaxing or resizing it with learned potentials", "slab": {"atoms": 78, "thickness_A": 16.3, "surface_cell": {"a": 6.67, "b": 8.57, "gamma": 90.0}}}, "values": {"surface_energy_J_per_m2": 1.08, "ionisation_energy_eV": 8.41, "electron_affinity_eV": 3.41, "ionisation_energy_hse06_eV": 9.21, "electron_affinity_hse06_eV": 3.09, "gap_at_face_eV": 4.11, "filled_surface_states_above_valence_top_eV": 0.89, "tensile_surface_stress_averaged_over_directions_N_per_m": 0.0, "outer_atoms_move_out_from_slab_middle_A": {"O": 0.27}}, "ground_state": {"method": "r²SCAN", "program": "dft", "energy_above_hull_meV_per_atom": 46, "magnetic_order": "none"}, "notes_on_the_results": {"notes": ["The surface stress isn't converged with thickness: a thinner slab gives -0.3 N/m."]}, "run_times": {"this_property": ["The learned potential PET-OMat, first guess at the structure, which DFT may not use (26 atoms): 8 s on 4 vCPUs (Intel Xeon).", "The learned potential PET-OMat, screening and relaxations of candidate slabs, 5 runs: from 1.9 min (at most 128 atoms, 1 face) to 14 min (at most 128 atoms, 12 faces) on 16 vCPUs, summing to 30 min.", "r²SCAN relaxation in a fixed cell, 8 runs (cell with vacuum): from 14 s (52 atoms, 6 k-points, 6 steps) to 39 s (78 atoms, 6 k-points, 6 steps) on 16 vCPUs, summing to 3.6 min.", "r²SCAN single point, 8 runs (cell with vacuum): from 12 s (52 atoms, 12 k-points) to 28 s (78 atoms, 12 k-points) on 16 vCPUs, summing to 2.5 min.", "r²SCAN single point, 7 runs: from 17 s (26 atoms, 36 k-points) to 68 s (52 atoms, 4 k-points, cell with vacuum) on 4 vCPUs, summing to 4.2 min.", "r²SCAN single point with band energies, 4 runs (78 atoms, cell with vacuum): from 27 s (12 k-points, bands at 16 k-points) to 57 s (9 k-points, bands at 16 k-points) on 16 vCPUs (AMD EPYC), summing to 3.0 min.", "r²SCAN single point with band energies, 2 runs (26 atoms, bands at 1 k-point): 12 s (3×3×3 k-mesh) and 15 s (32 k-points) on 4 vCPUs (Intel Xeon).", "HSE06 single point with band energies (26 atoms, 3×3×3 k-mesh, bands at 4 k-points): 16 s on 16 vCPUs (AMD EPYC).", "HSE06 single point, 4 runs (52 atoms, 4 k-points, cell with vacuum): 40 to 97 s each on 16 vCPUs, summing to 4.1 min.", "Together these used 12 vCPU-hours.", "These runs were for 4 cuts of its faces together."]}}